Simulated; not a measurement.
{"formula": "LaCuOTe", "space_group": "P4/nmm", "property": "vacancy", "of": {"defect": "Cu vacancy", "charge": 0}, "method": {"name": "r²SCAN supercell, relaxed in a fixed cell", "program": "dft", "known_error": "In 25 pure metals the vacancy's energy was 0.3 eV from the measured one on average and up to 1.1 eV off, and five vacancies other than O's in compounds with a gap were 0.2 to 1.1 eV too low; no alloy or metallic compound was checked, and of magnetic compounds only two oxides, whose O vacancies were 0.3 and 0.9 eV too high."}, "notes": ["It is in a supercell of 64 atoms that repeats every 11.8 Å.", "This functional tends to spread holes that may really be localised, with a distortion and a deep level, and no starting structure was made to localise a single one.", "Only the neutral defect was calculated, though in a crystal with a gap a charged one may cost less.", "The values leave out spin–orbit coupling.", "The remaining notes are on the crystal's structure and ground state.", "r²SCAN puts Cu's and Ag's filled d levels too high, so such a compound's gap is typically 0.6 to 1.1 eV too narrow, and can close.", "With spin–orbit coupling a gap in r²SCAN is usually too narrow, so it needn't be nearer the real one than the gap without."], "caution": "Some of these results are doubtful; see the notes after them.", "structure": {"origin_choice": 2, "cell": {"a": 4.178, "c": 9.376}, "sites": [["La", "2c", 0.25, 0.25, 0.3737], ["Cu", "2a", 0.75, 0.25, 0], ["O", "2b", 0.75, 0.25, 0.5], ["Te", "2c", 0.25, 0.25, 0.8266]], "relaxed_in": "r²SCAN", "starting_structure": "a calculated one from the Materials Project"}, "values": {"formation_energy_with_its_atom_put_in_its_element_eV": -0.13, "the_same_with_no_atom_moved_eV": -0.09, "element_as": "fcc Cu (space group Fm-3m)", "change_of_net_moment_muB": null}, "ground_state": {"method": "r²SCAN", "program": "dft", "energy_above_hull_meV_per_atom": 9, "magnetic_order": "none"}, "notes_on_the_results": {"notes": ["Since its energy is below zero, the perfect crystal would give up some Cu to the element.", "Relaxing moves the nearest atoms: 4 Te by 0.03 Å inwards; 4 Cu by under 0.01 Å.", "It has no moment in this cell, where both spins share an odd number of electrons equally, though a lone vacancy would have at least one unpaired. The crystal's gap in r²SCAN is 1.48 eV, and the vacancy leaves 1.0 holes in the valence band or near it. Electrons or holes crowd the band of so small a cell, and an estimate of that, 0.05 eV, has been taken off the energy.", "A learned potential (PET-OMat) gave DFT its first guess, and found no other low minimum by pushing the atoms around this vacancy."]}, "run_times": {"this_property": ["The learned potential PET-OMat, relaxations of a supercell with a vacancy (63 atoms, 1 defect position): 43 s on 16 vCPUs (AMD EPYC).", "r²SCAN relaxation in a fixed cell, 2 runs (9 k-points): 33 s (64 atoms, 4 steps) and 36 s (63 atoms, 5 steps) on 16 vCPUs (AMD EPYC).", "r²SCAN single point, 3 runs (63 atoms): from 22 s (16 k-points) to 53 s (9 k-points, spin-polarised) on 16 vCPUs, summing to 2.1 min.", "r²SCAN single point, 2 runs: 9 s (8 atoms, 72 k-points) and 59 s (63 atoms, 9 k-points) on 4 vCPUs (AMD EPYC).", "r²SCAN single point (8 atoms, 128 k-points): 7 s on 4 vCPUs (Intel Xeon).", "Together these used 68 vCPU-minutes.", "Its runs, timed or not, include those on the perfect crystal, but not any shared ones behind its element's energy."]}}